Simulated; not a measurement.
{"formula": "Co2TiAl", "space_group": "Fm-3m", "property": "relaxed structure and ground state", "method": {"name": "AM05", "program": "VASP 6.6.1", "in_general": "The crystal is relaxed with density functional theory in VASP, a plane-wave PAW code, using AM05, a GGA functional, with spin. DFT starts from a learned potential's guess (PET-MAD or PET-OMat) where that lies near the starting structure, and from the starting structure too where the guess goes far. A few collinear magnetic orders are tried wherever a moment survives, and the relaxation keeps the starting symmetry unless such an order lowers it. All this is at 0 K, for perfectly ordered crystals, without zero-point energy, spin–orbit coupling, a Hubbard U or long-range dispersion forces. VASP gives the energies, forces and stresses, and our own optimiser moves the atoms and the cell, with the stress corrected for the finite cutoff."}, "values": {"volume_Å3_per_atom": 11.93, "density_g_per_cm3": 6.71, "formation_energy_eV_per_atom": -0.626, "band_gap_eV": 0.0, "magnetic_order": "ferromagnetic", "net_spin_moment_μB_per_formula_unit": 0.88, "largest_atomic_spin_moment_μB": 0.51}, "structure": {"cell": {"a": 5.757}, "sites": [["Co", "8c", 0.25, 0.25, 0.25], ["Ti", "4a", 0, 0, 0], ["Al", "4b", 0.5, 0.5, 0.5]], "relaxed_in": "AM05", "starting_structure": "a calculated one from the Materials Project", "before_relaxation": {"space_group": "Fm-3m", "cell": {"a": 5.799}, "sites": [["Co", "8c", 0.25, 0.25, 0.25], ["Ti", "4a", 0, 0, 0], ["Al", "4b", 0.5, 0.5, 0.5]]}}, "notes_on_the_results": {"notes": ["Relaxed Co₂TiAl: space group Fm-3m, 4 atoms in the primitive cell, 11.93 Å³ per atom, 6.71 g/cm³", "Neighbours: Co has 4 Al at 2.49 Å, 4 Ti at 2.49 Å and 6 Co at 2.88 Å. Ti has 8 Co at 2.49 Å and 6 Al at 2.88 Å. Al has 8 Co at 2.49 Å and 6 Ti at 2.88 Å.", "Formation energy: −0.626 eV per atom, from ferromagnetic hcp Co (space group P6_3/mmc), ω-Ti (space group P6/mmm; AM05 puts this form 16 meV per atom lower than hcp Ti) and fcc Al (space group Fm-3m).", "Magnetism: ferromagnetic, with a net moment of 0.88 μB per formula unit (μ₀M = 0.215 T). The moments within atomic spheres, whose radii are about 0.4 of each atom's shortest bond and so grow with it, are Co 0.51, Ti −0.07 μB.", "This is the lowest state found from eight collinear starts. On the structure relaxed from parallel spins, rougher runs with fewer k-points give the states these energies in meV per Co, by the share of Co–Co pairs that are opposed: parallel, 0; 1/3 at 2.88 Å, +6.4; no moments, +13.2. With the full k-points, and relaxed only where that promised a gain, the best other state lies 5.6 meV per Co higher.", "Band gap (AM05): none, so it is a metal. The density of states at the Fermi level, averaged over about 0.1 eV, is 0.56 per eV per atom. Its spin polarisation is 38%, in favour of the majority spin. It isn't a half-metal: the minority spin has a gap of 0.22 eV, but the Fermi level lies 0.11 eV above it."]}, "run_times": {"this_calculation": ["VASP, AM05 single point, 9 runs: from 11 s (4 atoms, 8×8×8 k-mesh, light settings) to 3.2 min (8 atoms, 1,372 k-points, spin-polarised) on 16 vCPUs, summing to 8.5 min.", "VASP, AM05 single point (16 atoms, 128 k-points, spin-polarised, light settings): 5.4 min on 32 vCPUs (AMD EPYC).", "The learned potential PET-OMat, finite-difference Hessian to precondition DFT's relaxation, 2 runs (4 atoms): 8 s each on 4 vCPUs (Intel Xeon).", "VASP, AM05 relaxation, 3 runs (4 atoms, spin-polarised, 3 steps): from 1.7 min (432 k-points) to 2.0 min (14×14×14 k-mesh) on 16 vCPUs, summing to 5.4 min.", "VASP, AM05 single point with band energies (4 atoms, 14×14×14 k-mesh, bands at 109 k-points, spin-polarised): 66 s on 16 vCPUs (Intel Xeon).", "Together these used 6.9 vCPU-hours."]}}